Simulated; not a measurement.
{"formula": "CrRu3", "space_group": "Imm2", "property": "electric field gradients and quadrupole couplings", "method": {"name": "r²SCAN", "program": "dft", "known_error": "In our tests on 74 crystals, none a known magnet or with a U, 83 quadrupole couplings lay typically 10% from the measured ones, but small ones can be far off, and in four salts with nearly degenerate d orbitals Fe's Mössbauer splittings were mostly 1.6 to 3 times too large."}, "notes": ["The gradients are for atoms at rest. Vzz is the tensor's principal value of largest size. A coupling is the size of eQVzz/h, for the isotope's tabulated quadrupole moment Q (Stone, IAEA, INDC(NDS)-0833, 2021). A site's number counts its element's sites in the structure's order.", "The gradients are those of the magnetic state, whose order, uneven filling of the orbitals or slight distortion can give a site a gradient or an asymmetry that the structure's symmetry forbids. Where it makes a site's atoms differ, the largest is given. An NQR line leaves out the hyperfine field of that order, which would split it.", "The remaining notes are on the crystal's structure and ground state.", "r²SCAN puts the magnetic metals Cr, Fe and Co too low in energy beside many of their compounds, so one that has been made can seem unstable, most of all where that element is among its competing phases.", "r²SCAN can give a metal moments that are too large, or that the real one lacks, and can choose the wrong order."], "caution": "Some of these results are doubtful; see the notes after them.", "values": {"sites": {"Cr": {"Vzz_1e21_V_per_m2": 0.88, "asymmetry": 0.53, "Vzz_axis": "at 70° to its shortest bond (to Ru)", "isotope": "53Cr", "quadrupole_coupling_size_MHz": 3.19, "highest_NQR_line_MHz": 1.67}, "Ru1": {"Vzz_1e21_V_per_m2": -1.35, "asymmetry": 0.38, "isotope": "101Ru", "quadrupole_coupling_size_MHz": 15.0, "highest_NQR_line_MHz": 4.37}, "Ru2": {"Vzz_1e21_V_per_m2": -1.21, "asymmetry": 0.37, "isotope": "101Ru", "quadrupole_coupling_size_MHz": 13.4, "highest_NQR_line_MHz": 3.92}}}, "structure": {"cell": {"a": 2.692, "b": 8.535, "c": 4.657}, "sites": [["Cr", "2a", 0, 0, 0], ["Ru", "2b", 0, 0.5, 0.0025], ["Ru", "4d", 0, 0.2486, 0.6722]], "relaxed_in": "r²SCAN", "starting_structure": "a calculated one from the Alexandria database"}, "ground_state": {"method": "r²SCAN", "program": "dft", "energy_above_hull_meV_per_atom": 39, "magnetic_order": "antiferromagnetic"}, "notes_on_the_results": {"notes": ["By Löwdin's projections, Cr's d orbitals hold 4.98 electrons, and dxy + dx²−y² − (dxz + dyz)/2 − dz² is −0.01, with z along the axis of Vzz. These counts move charge from anions to cations, so they compare only between sites with like neighbours, and to about 0.03 electron. A positive imbalance makes Vzz more positive, but uneven p orbitals, which aren't counted, often outweigh it.", "At Ru1 and Ru2, a coarser mesh of k-points may change the gradient by up to a quarter, or by 0.04 × 10²¹ V/m² where it is small.", "The remaining notes are on the crystal's structure and ground state.", "In its magnetic order, a distortion strains the crystal by up to 0.4% and shifts atoms by up to 0.04 Å, which is averaged out in the structure that is given."]}, "run_times": {"this_property": ["r²SCAN single point with electric field gradients, 2 runs (8 atoms, spin-polarised): 89 s (1,872 k-points) and 2.5 min (3,840 k-points) on 16 vCPUs (AMD EPYC).", "r²SCAN single point (8 atoms, 900 k-points, spin-polarised): 65 s on 16 vCPUs (AMD EPYC).", "Together these used 82 vCPU-minutes."]}}